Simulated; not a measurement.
{"material": "amorphous Ta₅₄Ga₂₅Zr₂₁ oxide", "family": "optical oxide films and glasses", "design": {"base": "Ta", "second": "Zr", "second_percent": 21, "third": "Ga", "third_percent": 25, "fourth": null, "fourth_percent": 0}, "nominal_atomic_percent": {"Ga": 7.95, "O": 68.2, "Ta": 17.17, "Zr": 6.68}, "method": "One cell of this glass, which learned potentials quenched from the melt and DFT then relaxed. One cell's values scatter about the glass's. Springs kept the hot anions from pairing. So fast a quench leaves more disorder than a real glass has, and the composition may really crystallise or unmix. VASP then calculated the cells in r²SCAN+rVV10 at one k-point, without spin. A cell counts as relaxed if no force is over 0.15 eV/Å. A learned potential proposes how the ions follow a strain or a field, and directions in which it slides are pinned. That can leave one cell's modulus a fifth too high. The moduli are Voigt's averages, an upper bound. Neighbours are counted within 1.32 times the cation's usual distance to its three nearest anions, and their means are over the cations. The mean bond length averages each kind of bond's median. The formation energy is from the elements' crystals and molecules, whose runs had their own cutoff and k-meshes, with no correction. The electrons' responses are plain r²SCAN's. The spectrum is of independent electrons on a finer mesh, with the empty bands raised by HSE06's shift. Tauc's line is fitted where α is 30,000 to 200,000 per cm, and no gap is given where it ends well below the cells' lowest transitions. The index is at 633 nm, from ε∞ in a finite field, with that spectrum's dispersion.", "check_against_measurements": {"summary": "Against measurements on dense films and bulk glasses of oxides and oxynitrides, this method's mean error, and its root-mean-square error in a change, were: density 1% low and 5% (45 cases); Young's modulus 18% low and 21% (29 cases); index 1% high and 3% (34 cases); dielectric constant κ 3% low and 37% (76 cases); Tauc gap 13% low and 23% (31 cases, and 1 with no value). Over amorphous materials of all sorts, they were 1% high and 2% for 50 bond lengths, and 1% high and 13% for 53 coordination numbers. No formation energy or thermal conductivity was compared.", "properties": {"density": {"bar": "met", "least_change_taken_as_resolved": "12%"}, "Young's modulus": {"bar": "missed, with an error in a change of 21% (23% among films), against a bar of 11% and 64% for predicting no change", "least_change_taken_as_resolved": "26%"}, "refractive index": {"bar": "missed, with an error in a change of 4.1% among films, against a bar of 3.5% and 19% for predicting no change", "least_change_taken_as_resolved": "7%"}, "dielectric constant κ": {"bar": "missed, with an error in a change of 37% (45% among films), against a bar of 15% and 90% for predicting no change", "least_change_taken_as_resolved": "57%"}, "Tauc gap": {"bar": "missed, with an error in a change of 23%, against a bar of 9% and 39% for predicting no change", "least_change_taken_as_resolved": "26%"}, "mean bond length": {"bar": "missed, with an error in a change of 2.7% among films, against a bar of 2% and 22% for predicting no change", "least_change_taken_as_resolved": "4%"}, "mean coordination number": {"bar": "missed, with an error in a change of 13% (15% among films), against a bar of 10% and 69% for predicting no change", "least_change_taken_as_resolved": "17%"}}}, "atoms_in_the_cell": {"Ga": 8, "O": 69, "Ta": 18, "Zr": 6}, "density_g_per_cm3": 6.911, "youngs_modulus_gpa": 117.727, "mean_coordination": 5.438, "mean_bond_length_angstrom": 1.983, "formation_energy_ev_per_atom": -2.92, "static_dielectric_constant": 19.97, "refractive_index": 2.081, "tauc_gap_ev": 4.913, "bulk_modulus_gpa": 85.736, "shear_modulus_gpa": 46.307, "electronic_dielectric_constant": 4.17, "hse06_gap_between_levels_at_gamma_ev": 4.837, "failures": [], "structure_from_the_learned_potential": {"cubic_cell_side_angstrom": 11.013, "positions_angstrom": {"Ga": [[0.926, 3.962, 10.233], [8.353, 3.735, 4.717], [10.117, 6.71, 9.677], [9.633, 9.364, 10.265], [3.402, 3.516, 4.846], [6.368, 9.738, 4.467], [5.318, 7.073, 5.79], [2.94, 4.919, 2.31]], "O": [[0.513, 3.549, 1.024], [3.648, 2.094, 3.772], [1.604, 9.126, 1.054], [8.976, 2.088, 4.879], [3.152, 10.619, 10.318], [2.365, 6.386, 1.446], [9.914, 3.863, 9.888], [3.897, 8.052, 0.136], [10.918, 6.016, 2.406], [0.644, 7.57, 4.273], [6.757, 1.099, 6.642], [10.733, 0.11, 5.901], [9.028, 7.349, 5.472], [10.069, 10.834, 9.308], [4.689, 4.934, 2.849], [8.501, 1.798, 10.956], [4.029, 9.346, 2.733], [2.592, 7.118, 9.326], [5.763, 0.253, 9.029], [4.973, 5.447, 10.298], [7.067, 4.482, 0.934], [3.775, 0.59, 1.48], [9.886, 0.383, 2.633], [6.685, 9.136, 2.776], [7.466, 5.084, 9.09], [2.613, 4.07, 9.306], [2.339, 10.695, 4.91], [0.073, 8.187, 10.378], [4.433, 9.171, 8.258], [9.017, 1.97, 8.117], [0.748, 2.296, 9.197], [8.884, 8.145, 9.091], [9.794, 6.132, 7.929], [6.478, 6.29, 4.586], [8.036, 10.511, 4.491], [6.242, 7.616, 9.897], [7.06, 3.651, 3.375], [5.855, 8.851, 5.979], [5.429, 3.418, 8.601], [9.218, 3.114, 2.046], [6.119, 6.871, 1.502], [7.563, 3.831, 6.506], [0.534, 5.792, 10.578], [2.244, 4.756, 4.031], [10.978, 8.822, 7.116], [5.014, 10.97, 4.731], [0.439, 0.89, 0.343], [2.331, 8.518, 6.432], [8.308, 9.737, 7.015], [5.672, 2.289, 0.258], [5.762, 10.048, 0.433], [8.638, 9.797, 0.668], [4.928, 3.879, 5.731], [1.308, 5.66, 6.291], [8.838, 6.317, 0.023], [9.866, 4.9, 4.722], [1.916, 0.243, 7.719], [0.546, 2.747, 4.058], [10.633, 3.546, 6.903], [4.914, 6.566, 7.505], [4.276, 1.48, 7.046], [9.414, 8.578, 2.969], [3.672, 1.891, 9.714], [3.82, 6.925, 4.735], [1.651, 0.541, 2.611], [7.223, 0.884, 2.219], [2.187, 3.108, 6.24], [3.268, 3.736, 0.922], [8.46, 5.917, 2.732]], "Ta": [[4.853, 0.528, 10.621], [9.814, 6.938, 3.719], [0.512, 4.074, 5.408], [9.279, 8.192, 7.163], [4.477, 7.526, 9.053], [1.859, 7.448, 0.044], [6.926, 5.979, 10.583], [8.485, 10.227, 2.474], [4.223, 3.695, 10.36], [9.968, 1.615, 9.687], [5.864, 2.846, 6.942], [1.98, 10.907, 0.786], [3.526, 0.283, 3.515], [7.452, 2.49, 1.373], [5.181, 8.63, 1.477], [1.253, 10.202, 6.382], [6.446, 5.467, 2.925], [2.072, 7.06, 5.337]], "Zr": [[9.851, 4.931, 1.219], [0.068, 1.945, 2.327], [9.042, 4.227, 8.033], [8.786, 0.622, 6.087], [5.267, 10.686, 7.131], [2.478, 2.175, 8.03]]}}, "structure_relaxed_by_dft": {"cubic_cell_side_angstrom": 10.951, "positions_angstrom": {"Ga": [[0.943, 3.927, 10.173], [8.369, 3.698, 4.634], [10.047, 6.664, 9.607], [9.514, 9.316, 10.17], [3.557, 3.696, 4.691], [6.342, 9.658, 4.463], [5.31, 7.002, 5.782], [2.863, 4.874, 2.273]], "O": [[0.578, 3.539, 1.057], [3.656, 2.123, 3.793], [1.536, 9.08, 1.088], [9.034, 2.055, 4.77], [3.082, 10.561, 10.255], [2.378, 6.385, 1.454], [9.86, 3.837, 9.86], [3.822, 8.032, 0.121], [10.862, 5.977, 2.37], [0.609, 7.568, 4.239], [6.736, 1.091, 6.577], [10.69, 0.096, 5.888], [8.93, 7.318, 5.417], [10.021, 10.759, 9.202], [4.574, 4.724, 3.056], [8.431, 1.79, 10.896], [3.944, 9.317, 2.712], [2.526, 7.09, 9.251], [5.761, 0.241, 8.985], [4.908, 5.473, 10.16], [6.925, 4.442, 0.914], [3.727, 0.621, 1.462], [9.843, 0.32, 2.623], [6.615, 9.023, 2.765], [7.45, 5.113, 9.013], [2.616, 4.066, 9.211], [2.313, 10.652, 4.87], [0.038, 8.156, 10.31], [4.388, 9.116, 8.233], [8.974, 1.966, 8.061], [0.758, 2.264, 9.152], [8.766, 8.066, 9.02], [9.768, 6.088, 7.855], [6.465, 6.182, 4.584], [8.001, 10.447, 4.459], [6.185, 7.629, 9.926], [7.002, 3.54, 3.33], [5.87, 8.778, 5.999], [5.526, 3.371, 8.626], [9.158, 3.098, 2.028], [5.94, 6.739, 1.551], [7.588, 3.784, 6.431], [0.525, 5.758, 10.543], [2.179, 4.877, 4.033], [10.935, 8.732, 7.099], [4.977, 10.878, 4.723], [0.35, 0.899, 0.357], [2.366, 8.452, 6.35], [8.287, 9.722, 6.991], [5.622, 2.249, 0.261], [5.693, 9.992, 0.464], [8.509, 9.759, 0.621], [4.945, 3.971, 5.808], [1.336, 5.695, 6.297], [8.774, 6.294, 0.051], [9.855, 4.89, 4.727], [1.956, 0.238, 7.679], [0.624, 2.783, 4.029], [10.678, 3.516, 6.927], [4.897, 6.503, 7.489], [4.294, 1.511, 7.008], [9.315, 8.479, 2.89], [3.65, 1.884, 9.617], [3.866, 6.931, 4.644], [1.628, 0.578, 2.601], [7.137, 0.838, 2.205], [2.295, 3.168, 6.144], [3.307, 3.737, 0.899], [8.372, 5.808, 2.732]], "Ta": [[4.796, 0.509, 10.558], [9.75, 6.872, 3.695], [0.607, 4.072, 5.417], [9.215, 8.141, 7.109], [4.419, 7.458, 9.032], [1.811, 7.425, 0.046], [6.872, 5.963, 10.521], [8.411, 10.149, 2.445], [4.233, 3.677, 10.253], [9.921, 1.589, 9.653], [5.862, 2.826, 6.925], [1.916, 10.858, 0.785], [3.502, 0.322, 3.5], [7.361, 2.457, 1.375], [5.102, 8.565, 1.495], [1.269, 10.115, 6.36], [6.365, 5.373, 2.927], [2.088, 7.008, 5.22]], "Zr": [[9.813, 4.885, 1.186], [0.024, 1.944, 2.37], [9.013, 4.19, 7.953], [8.761, 0.641, 6.059], [5.255, 10.602, 7.106], [2.466, 2.19, 7.919]]}}, "run_times": ["melt and quench on the learned potential PET-MAD-S 1.6 (with VASP's single points, to correct its pressure), 6 runs (98 to 104 atoms): 7,670 to 9,859 s each on 4 vCPUs (AMD EPYC).", "r²SCAN+rVV10 relaxation in VASP, 6 runs (98 to 104 atoms): 1,188 to 1,939 s each on 16 vCPUs (AMD EPYC, Intel Xeon).", "r²SCAN response to a field in VASP, 4 runs (101 to 104 atoms): 2,840 to 3,669 s each on 16 vCPUs (AMD EPYC).", "r²SCAN+rVV10 force constants in VASP, 4 runs (101 to 104 atoms): 1,334 to 1,664 s each on 16 vCPUs (AMD EPYC).", "r²SCAN+rVV10 elastic constants in VASP, 6 runs (98 to 104 atoms): 1,469 to 2,691 s each on 16 vCPUs (AMD EPYC, Intel Xeon).", "HSE06 levels in VASP, 4 runs (101 to 104 atoms): 306 to 417 s each on 16 vCPUs (AMD EPYC, Intel Xeon).", "r²SCAN optical spectrum in VASP, 4 runs (101 to 104 atoms): 675 to 1,784 s each on 16 vCPUs (AMD EPYC, Intel Xeon)."]}